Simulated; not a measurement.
{"formula": "CsTl2CrCl6", "space_group": "P2_1/c", "property": "orbital make-up of the electronic states", "method": {"name": "r²SCAN+U+rVV10 (U = 1 eV on Cr), with Löwdin's projections of the states", "program": "our DFT code", "known_error": "In our tests on eleven compounds of Cr to Ni, VASP's U, which acts on other orbitals than our DFT code's, gave the d states 1 to 9 points more of the valence edge, in one made the lowest empty state another band's, and moved the d states' centre up by up to 0.4 eV and the anion's p down by up to 0.6 in the five where those were compared, while another choice of orbitals often changes a share by 10 to 60% of itself."}, "notes": ["Our DFT code projects the states on free atoms' orbitals, made orthogonal by Löwdin's method, and our own script averages over energy, so counts and shares are approximate.", "A shell's centre is the mean energy of the middle 80% of its filled states, over all its element's atoms, and its marks are the means around their 10% and 90% points. Its count includes its share of the bonds, so a formally empty shell has one too.", "Energies are from the valence-band top, and states are counted down to −17 eV. A shell may have gaps between its marks, so its centre is a mean and needn't be a level. Weight in a distant band can pull a mark far out, and the centre too.", "The U lowers the filled states of the shell that it acts on and raises the empty ones, so these figures depend on its size.", "The shares of the highest filled and the lowest empty state are means over any states that are degenerate with them. Those within 0.3 eV can differ, since a flatter band nearby can outweigh that state.", "The rest of the states lies in shells that aren't named, such as most elements' outer s, or in no orbital, as between the atoms. Most metals' empty p shells aren't projected on, so their neighbours' counts and shares take in part of that weight.", "The empty d shell of Cs isn't projected on, so the other atoms' shares take in part of that weight.", "These states are calculated without spin–orbit coupling, which would split Cs 5p and Tl 6p.", "The remaining notes are on the crystal's structure and ground state.", "In our tests on five chlorides and bromides, the gap in r²SCAN with a U was up to 1.5 eV too narrow.", "r²SCAN+U+rVV10 can choose the wrong magnetic order, or give one to a crystal that really has none."], "caution": "The crystal's structure or ground state is in some doubt; see the notes after the results.", "values": {"filled_shells": {"Cs 5p": {"electrons_per_atom": 6.0, "centre_eV": -7.19, "lower_mark_eV": -7.3, "upper_mark_eV": -6.8}, "Tl 6s": {"electrons_per_atom": 1.9, "centre_eV": -3.23, "lower_mark_eV": -4.9, "upper_mark_eV": -0.4}, "Tl 6p": {"electrons_per_atom": 0.8, "centre_eV": null, "lower_mark_eV": null, "upper_mark_eV": -1.1}, "Cr 3d": {"electrons_per_atom": 4.4, "centre_eV": -2.46, "lower_mark_eV": -4.9, "upper_mark_eV": -0.8}, "Cl 3p": {"electrons_per_atom": 5.5, "centre_eV": -2.17, "lower_mark_eV": -3.9, "upper_mark_eV": -0.9}}, "shares_within_0.3_eV_of_the_valence_band_top_percent": {"Cl 3p": 58, "Tl 6s": 26, "Cr 3d": 12, "Tl 6p": 3, "the rest": 2}, "shares_within_0.3_eV_of_the_conduction_band_bottom_percent": {"Cr 3d": 60, "Cl 3p": 30, "Tl 6p": 3, "the rest": 7}, "shares_of_the_highest_filled_state_percent": {"Cl 3p": 54, "Tl 6s": 24, "Cr 3d": 18, "Tl 6p": 1, "the rest": 2}, "shares_of_the_lowest_empty_state_percent": {"Cr 3d": 60, "Cl 3p": 26, "Tl 6p": 5, "the rest": 8}, "other_spins_edge_below_the_valence_band_top_eV": 0.15, "other_spins_edge_above_the_conduction_band_bottom_eV": 1.15, "top_and_bottom_have_opposite_spins": false}, "structure": {"cell": {"a": 6.99, "b": 8.48, "c": 11.571, "beta": 121.15}, "sites": [["Cs", "2a", 0, 0, 0], ["Tl", "4e", 0.2142, 0.0566, 0.7451], ["Cr", "2d", 0.5, 0, 0.5], ["Cl", "4e", 0.1904, 0.1432, 0.4763], ["Cl", "4e", 0.2594, 0.713, 0.8782], ["Cl", "4e", 0.4456, 0.1139, 0.2992]], "relaxed_in": "r²SCAN+U+rVV10 (U = 1 eV on Cr)", "starting_structure": "a calculated one from the Alexandria database"}, "ground_state": {"method": "r²SCAN+U+rVV10", "program": "our DFT code", "energy_above_hull_meV_per_atom": 49, "magnetic_order": "ferromagnetic", "kind_of_order_is_decided_in_this_method": false}, "notes_on_the_results": {"notes": ["Part of Tl 6p lies far down, among the s bands, which pull its lower mark down to −14.6 eV, and can pull its centre too, which comes out at −4.82 eV, so neither is given as a value.", "The highest energy at which Cs 5p holds most of the states is −7.10 eV, and the next band begins 1.95 eV above that.", "The remaining notes are on the crystal's structure and ground state.", "The magnetic order is undecided, since the lowest states are too close to rank with confidence.", "The gap depends on the order: in r²SCAN+U+rVV10 and on the same k-points, another state, with opposed spins and no net moment, has a gap that is 0.18 eV wider."]}, "run_times": {"this_property": ["Our DFT code, r²SCAN+U+rVV10 single point with density of states (20 atoms, 36 k-points, 336-point k-mesh for the density of states, spin-polarised): 2.6 min on 16 vCPUs (Intel Xeon)."]}}